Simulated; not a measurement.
{"formula": "NaMnSeS", "space_group": "Pmmn", "property": "electric field gradients and quadrupole couplings", "method": {"name": "r²SCAN", "program": "dft", "known_error": "In our tests on 74 crystals, none a known magnet or with a U, 83 quadrupole couplings lay typically 10% from the measured ones, but small ones can be far off, and in four salts with nearly degenerate d orbitals Fe's Mössbauer splittings were mostly 1.6 to 3 times too large."}, "notes": ["The gradients are for atoms at rest. Vzz is the tensor's principal value of largest size. A coupling is the size of eQVzz/h, for the isotope's tabulated quadrupole moment Q (Stone, IAEA, INDC(NDS)-0833, 2021).", "The gradients are those of the magnetic state, whose order, uneven filling of the orbitals or slight distortion can give a site a gradient or an asymmetry that the structure's symmetry forbids. Where it makes a site's atoms differ, the largest is given. An NQR line leaves out the hyperfine field of that order, which would split it.", "The remaining notes are on the crystal's structure and ground state.", "r²SCAN can choose the wrong magnetic order, or give one to a crystal that really has none."], "caution": "The crystal's structure or ground state is in some doubt; see the notes after the results.", "values": {"sites": {"Na": {"Vzz_1e21_V_per_m2": -0.8, "asymmetry": 0.78, "Vzz_axis": "along b (towards a neighbouring Se)", "isotope": "23Na", "quadrupole_coupling_size_MHz": 2.01, "highest_NQR_line_MHz": 1.1}, "Mn": {"Vzz_1e21_V_per_m2": 2.95, "asymmetry": 0.29, "isotope": "55Mn", "quadrupole_coupling_size_MHz": 23.6, "highest_NQR_line_MHz": 6.95}, "Se": {"Vzz_1e21_V_per_m2": -16.7, "asymmetry": 0.15}, "S": {"Vzz_1e21_V_per_m2": -2.37, "asymmetry": 0.37, "isotope": "33S", "quadrupole_coupling_size_MHz": 3.97, "highest_NQR_line_MHz": 2.03}}}, "structure": {"origin_choice": 2, "cell": {"a": 3.539, "b": 5.753, "c": 7.96}, "sites": [["Na", "2a", 0.25, 0.25, 0.1374], ["Mn", "2a", 0.25, 0.25, 0.6113], ["Se", "2b", 0.25, 0.75, 0.1706], ["S", "2b", 0.25, 0.75, 0.5848]], "relaxed_in": "r²SCAN", "starting_structure": "a calculated one, made by putting other elements into a structure from the Materials Project or the Crystallography Open Database and relaxing it with the learned potential PET-OMat"}, "ground_state": {"method": "r²SCAN", "program": "dft", "energy_above_hull_meV_per_atom": 1, "magnetic_order": "antiferromagnetic"}, "notes_on_the_results": {"notes": ["The remaining notes are on the crystal's structure and ground state.", "In its magnetic order, a distortion strains the crystal by up to 0.3%, which is averaged out in the structure that is given.", "Without a U, the gap in r²SCAN of a compound with moments on an open d shell can be several times too narrow."]}, "run_times": {"this_property": ["r²SCAN single point with electric field gradients (16 atoms, 128 k-points, spin-polarised): 18 s on 16 vCPUs (Intel Xeon)."]}}